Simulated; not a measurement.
{"material": "amorphous SiO₂/largely crystalline HfO₂ with an oxide layer of 75% Mo and 25% Gd", "family": "dipole layers between amorphous silica and largely crystalline hafnia", "design": {"dopant": "Mo", "codopant": "Gd", "share": 25}, "added_cations_1e14_per_cm2": {"Gd": 1.81, "Mo": 5.44}, "method": "Learned potentials made this structure. NEP89 quenched the two films, and PET-MAD relaxed them, and then, with every mass set to 25 u, melted the middle of the stack at 5000 K, held it at 3200 K for 4.5 ps, cooled it to 1400 K in 9 ps and then to 100 K, and relaxed it. r²SCAN in VASP at 420 eV (PAW, Γ point, dipole correction) then relaxed it for up to 12 steps, towards 0.12 eV/Å. Atoms tagged 0 stayed where the potentials put them, and those tagged 2 moved as one body. A threshold shift is the vacuum step of a blank, which is the same stack with a layer of HfO₂, less this stack's. The learned potential is poor for open 4f shells, so it melted Y in place of Gd, and only the DFT relaxation tells the two apart. There Gd is trivalent, with its 4f electrons held in the core, so their levels are left out of the gap. Our DFT code has no PAW file of Eu, Gd or Yb with 4f in the core, so VASP calculated these cells. The undoped ones are our DFT code's.", "check_against_measurements": "This method missed its check: for six elements, differences between mean shifts were 0.32 V off, where 0.25 was allowed and predicting no change gives 0.44. That supports a large change's direction, and not its size. The other quantities are unchecked. Measured with Gd alone, in other stacks: about −0.35 V from a cap of unknown dose, though +0.11 V without the gate's silicon overlayer (Caraveo-Frescas et al., Applied Physics Letters, 2012). No measured shift was compared for Mo.", "limits": "There is no silicon channel, gate metal or fixed charge, and the layer was put at the interface by hand. The potentials have no explicit long-range electrostatics. PET-MAD's energies favour large dipoles more than r²SCAN's do, so it probably exaggerates differences between layers. The slab's free faces can set its gap. The melt's height is fixed by an assumed volume for each oxide, which the added thickness mostly repeats.", "note": "This is one small glass. Its step scatters from glass to glass by 0.6 to 1.2 V, depending on the layer, so only the mean of many is a prediction. A state's shares are of its weight inside VASP's PAW spheres, and another division would give other shares.", "zero_of_the_shifts": "The blank only adds HfO₂ to HfO₂, which should shift nothing, yet its vacuum step lies 0.26 ± 0.05 V from that of the stack with no layer, for an unknown cause. So the zero of these shifts is unsure by about that much, and those from the blank were mostly more negative than the measured ones.", "threshold_shift_of_all_cells_V": {"mean": -0.372, "standard_error": 0.076, "cells": 127, "mean_from_the_stack_with_no_layer": -0.111}, "r2SCAN": {"vacuum_step_hafnia_less_silica_eV": -1.446, "slab_gap_eV": 1.814, "highest_filled_state_shares": {"O": 0.99, "Si": 0.01, "Hf": 0.0, "Mo": 0.0, "Gd": 0.0}, "lowest_empty_state_shares": {"O": 0.22, "Si": 0.0, "Hf": 0.08, "Mo": 0.7, "Gd": 0.0}, "threshold_shift_V": 0.447, "largest_force_left_eV_per_angstrom": 0.147, "dopants": {"Gd": {"effective_coordination_number": 5.41, "oxygen_bond_angstrom": 2.287, "share_of_its_oxygens_on_Si": 0.5, "share_of_its_oxygens_on_Hf": 0.42}, "Mo": {"effective_coordination_number": 4.07, "oxygen_bond_angstrom": 1.805, "share_of_its_oxygens_on_Si": 0.29, "share_of_its_oxygens_on_Hf": 0.5}}, "Si_O_Si_bridges": 41, "oxygens_on_one_Si": 14, "O_O_bonds": 0}, "structure_from_the_learned_potentials": {"cell_angstrom": [10.5, 10.5, 31.0], "elements": "O O Si Si Si Si O Si O O O Si O O O O O O O O Si Si Si Si O O O O O O O Si O O O O O O Si O Si O O O Si Si Si Si O O Si Si Si O O O Si O O O O O O Si Si Si O O O O O O Hf O O O Hf O Hf O O Hf Hf O Hf O O O O Hf O Hf Hf O O O O O O O O O O O O O O O O Hf O O Hf Hf O Hf O O O O Hf Hf Hf O Hf Hf Hf Hf O O O O O O Hf O O O O Hf Hf O O Hf O O O O O Mo O Mo Gd Gd O O O Mo Mo O O O Mo O O O O O O O Mo O O", "tags": "01000011111001110101001001000010001001101101101111101111101100010011000011211122222122212221112211222121211111121222211212121221121122211211212111111111111111111111111111111", "positions_angstrom": [[1.488, 1.186, 7.21], [3.394, 1.571, 9.813], [5.208, 3.607, 6.554], [2.001, 6.512, 8.775], [0.108, 1.765, 7.905], [2.524, 10.424, 6.984], [7.409, 1.146, 13.354], [7.46, 1.472, 11.723], [3.248, 4.849, 15.173], [8.708, 2.314, 18.301], [3.692, 9.078, 16.101], [10.142, 4.735, 8.205], [2.964, 9.984, 8.503], [8.992, 8.097, 10.814], [4.203, 9.856, 10.79], [6.03, 1.812, 11.142], [0.076, 7.246, 5.411], [7.244, 7.285, 12.594], [6.92, 10.474, 6.423], [4.013, 1.21, 12.841], [5.449, 0.636, 6.757], [6.545, 5.991, 6.696], [3.661, 5.584, 13.759], [3.738, 6.014, 6.419], [5.057, 3.62, 8.171], [6.702, 4.301, 10.384], [7.717, 6.801, 5.94], [5.443, 2.107, 6.078], [2.614, 6.814, 5.587], [1.752, 9.341, 6.053], [2.448, 6.975, 10.236], [5.653, 4.68, 9.234], [9.348, 0.839, 7.396], [1.266, 7.563, 7.779], [6.505, 8.682, 10.507], [9.539, 5.99, 7.384], [3.376, 6.123, 8.004], [2.839, 9.398, 13.23], [8.3, 4.181, 10.736], [9.103, 8.836, 6.526], [3.396, 10.465, 12.104], [0.555, 1.702, 9.492], [10.342, 3.314, 7.424], [4.947, 4.637, 13.428], [6.586, 1.138, 14.733], [9.23, 7.217, 6.34], [3.572, 6.152, 11.053], [5.988, 8.031, 11.872], [4.301, 4.943, 10.194], [9.094, 4.292, 9.344], [1.856, 1.763, 10.514], [4.172, 0.146, 9.382], [10.418, 7.265, 14.721], [8.463, 2.78, 11.513], [8.792, 5.461, 11.584], [9.848, 7.114, 13.218], [8.748, 7.01, 12.031], [7.96, 9.428, 8.62], [2.129, 3.072, 11.34], [8.157, 0.204, 10.95], [6.523, 4.466, 6.128], [3.907, 4.44, 5.991], [3.986, 0.092, 6.237], [7.98, 9.277, 10.228], [1.427, 7.761, 6.162], [8.323, 10.082, 7.194], [8.874, 5.164, 17.498], [2.814, 5.577, 12.372], [5.176, 6.732, 6.229], [1.083, 5.178, 8.815], [6.45, 5.825, 8.347], [5.37, 0.556, 8.376], [7.458, 1.723, 21.583], [4.015, 5.27, 19.9], [7.486, 4.163, 23.767], [5.99, 9.732, 18.261], [5.862, 9.427, 20.356], [7.451, 0.435, 20.039], [7.487, 7.944, 25.146], [0.492, 6.698, 23.564], [3.987, 4.169, 23.776], [5.737, 5.28, 24.05], [3.985, 7.947, 25.152], [9.241, 5.863, 21.814], [5.737, 0.036, 24.058], [0.487, 4.168, 23.776], [9.236, 1.398, 25.539], [5.749, 0.294, 21.959], [2.236, 1.403, 25.546], [3.986, 2.699, 25.17], [5.737, 1.4, 25.536], [0.627, 6.705, 21.439], [7.317, 6.523, 21.397], [0.642, 2.894, 19.794], [2.237, 9.096, 25.583], [2.236, 3.848, 25.589], [2.259, 2.821, 21.747], [2.01, 4.455, 17.831], [9.233, 3.844, 25.588], [0.489, 9.422, 23.766], [3.979, 1.45, 23.583], [6.985, 5.292, 15.399], [2.235, 6.653, 25.53], [6.819, 7.009, 17.781], [7.485, 1.446, 23.581], [3.889, 10.355, 20.271], [9.106, 2.822, 21.38], [5.668, 5.459, 21.986], [5.801, 2.74, 21.194], [5.468, 3.91, 19.414], [7.814, 8.26, 20.378], [3.975, 6.698, 23.566], [9.212, 9.684, 20.055], [0.488, 7.946, 25.151], [5.739, 9.091, 25.578], [2.237, 0.041, 24.064], [7.487, 9.418, 23.76], [0.625, 5.485, 19.92], [5.414, 4.311, 17.485], [3.985, 9.423, 23.766], [5.233, 4.213, 15.56], [0.486, 2.698, 25.171], [3.952, 1.599, 21.402], [9.238, 6.648, 25.518], [0.496, 1.724, 21.423], [9.237, 5.279, 24.05], [2.236, 5.286, 24.055], [4.146, 6.718, 21.353], [3.74, 2.725, 19.693], [5.74, 3.845, 25.589], [9.068, 7.316, 15.714], [2.139, 0.311, 21.915], [5.735, 6.651, 25.517], [0.488, 1.45, 23.584], [7.486, 2.696, 25.167], [2.303, 5.529, 21.873], [0.226, 8.386, 20.436], [9.235, 9.089, 25.576], [7.541, 0.99, 16.083], [4.956, 8.166, 17.634], [9.238, 0.035, 24.059], [5.748, 7.963, 21.784], [7.485, 6.692, 23.562], [2.24, 4.117, 20.113], [7.224, 5.012, 19.953], [1.051, 6.987, 17.644], [3.667, 6.603, 17.105], [0.643, 0.25, 19.902], [9.288, 0.253, 21.87], [7.876, 6.25, 16.604], [4.812, 7.034, 11.476], [4.746, 8.771, 14.706], [9.361, 4.194, 19.598], [4.339, 3.0, 11.794], [0.664, 8.696, 14.871], [5.759, 2.488, 14.983], [4.004, 7.116, 14.146], [7.581, 1.035, 17.932], [0.978, 10.078, 13.622], [0.974, 1.037, 14.456], [10.08, 10.007, 12.69], [5.425, 9.089, 12.934], [2.039, 5.897, 16.819], [1.857, 0.406, 11.537], [4.725, 7.813, 19.582], [8.799, 10.097, 18.157], [5.527, 10.449, 14.95], [5.966, 7.948, 15.674], [2.456, 9.057, 18.656], [6.164, 1.988, 18.441], [2.072, 9.535, 20.23], [0.919, 6.081, 15.184], [2.47, 8.048, 21.318]]}, "structure_after_r2SCAN": {"cell_angstrom": [10.5, 10.5, 31.0], "elements": "O O Si Si Si Si O Si O O O Si O O O O O O O O Si Si Si Si O O O O O O O Si O O O O O O Si O Si O O O Si Si Si Si O O Si Si Si O O O Si O O O O O O Si Si Si O O O O O O Hf O O O Hf O Hf O O Hf Hf O Hf O O O O Hf O Hf Hf O O O O O O O O O O O O O O O O Hf O O Hf Hf O Hf O O O O Hf Hf Hf O Hf Hf Hf Hf O O O O O O Hf O O O O Hf Hf O O Hf O O O O O Mo O Mo Gd Gd O O O Mo Mo O O O Mo O O O O O O O Mo O O", "tags": "01000011111001110101001001000010001001101101101111101111101100010011000011211122222122212221112211222121211111121222211212121221121122211211212111111111111111111111111111111", "positions_angstrom": [[1.488, 1.186, 7.21], [3.39, 1.567, 9.813], [5.208, 3.607, 6.554], [2.001, 6.512, 8.775], [0.108, 1.765, 7.905], [2.524, 10.424, 6.984], [7.408, 1.136, 13.352], [7.471, 1.478, 11.726], [3.212, 4.888, 15.193], [8.758, 2.233, 18.256], [3.647, 9.164, 16.156], [10.142, 4.735, 8.205], [2.964, 9.984, 8.503], [8.982, 8.109, 10.814], [4.181, 9.863, 10.8], [6.037, 1.816, 11.143], [0.076, 7.246, 5.411], [7.229, 7.289, 12.588], [6.92, 10.474, 6.423], [4.013, 1.24, 12.842], [5.449, 0.636, 6.757], [6.545, 5.991, 6.696], [3.628, 5.645, 13.79], [3.738, 6.014, 6.419], [5.057, 3.62, 8.171], [6.7, 4.302, 10.388], [7.717, 6.801, 5.94], [5.443, 2.107, 6.078], [2.614, 6.814, 5.587], [1.752, 9.341, 6.053], [2.438, 6.985, 10.237], [5.653, 4.68, 9.234], [9.348, 0.839, 7.396], [1.266, 7.563, 7.779], [6.497, 8.718, 10.523], [9.539, 5.99, 7.384], [3.376, 6.123, 8.004], [2.842, 9.453, 13.268], [8.301, 4.192, 10.741], [9.103, 8.836, 6.526], [3.4, 10.487, 12.115], [0.562, 1.709, 9.494], [10.342, 3.314, 7.424], [4.945, 4.728, 13.473], [6.568, 1.162, 14.724], [9.23, 7.217, 6.34], [3.568, 6.174, 11.062], [5.978, 8.06, 11.889], [4.311, 4.983, 10.19], [9.097, 4.297, 9.351], [1.861, 1.778, 10.513], [4.172, 0.146, 9.382], [10.38, 7.337, 14.725], [8.468, 2.791, 11.523], [8.783, 5.475, 11.588], [9.831, 7.167, 13.215], [8.735, 7.025, 12.032], [7.96, 9.428, 8.62], [2.14, 3.087, 11.344], [8.165, 0.224, 10.933], [6.523, 4.466, 6.128], [3.907, 4.44, 5.991], [3.986, 0.092, 6.237], [7.978, 9.292, 10.227], [1.427, 7.761, 6.162], [8.323, 10.082, 7.194], [8.803, 5.243, 17.472], [2.815, 5.586, 12.38], [5.176, 6.732, 6.229], [1.083, 5.178, 8.815], [6.45, 5.825, 8.347], [5.37, 0.556, 8.376], [7.415, 1.71, 21.555], [3.979, 5.254, 19.907], [7.447, 4.164, 23.731], [5.917, 9.774, 18.282], [5.833, 9.414, 20.352], [7.427, 0.418, 20.027], [7.448, 7.945, 25.11], [0.452, 6.699, 23.529], [3.947, 4.17, 23.741], [5.698, 5.281, 24.015], [3.945, 7.948, 25.116], [9.201, 5.863, 21.792], [5.698, 0.037, 24.023], [0.447, 4.169, 23.741], [9.197, 1.399, 25.503], [5.726, 0.289, 21.935], [2.196, 1.404, 25.51], [3.947, 2.7, 25.134], [5.697, 1.401, 25.501], [0.594, 6.688, 21.42], [7.281, 6.513, 21.375], [0.633, 2.867, 19.778], [2.197, 9.096, 25.547], [2.197, 3.849, 25.554], [2.226, 2.8, 21.718], [1.974, 4.485, 17.841], [9.194, 3.845, 25.552], [0.45, 9.423, 23.731], [3.94, 1.451, 23.548], [6.892, 5.384, 15.42], [2.196, 6.654, 25.494], [6.752, 7.101, 17.785], [7.446, 1.447, 23.545], [3.839, 10.357, 20.3], [9.066, 2.787, 21.323], [5.634, 5.464, 21.968], [5.765, 2.733, 21.188], [5.432, 3.906, 19.395], [7.773, 8.261, 20.389], [3.935, 6.699, 23.53], [9.169, 9.66, 20.054], [0.449, 7.946, 25.115], [5.699, 9.092, 25.542], [2.197, 0.042, 24.028], [7.447, 9.419, 23.724], [0.604, 5.471, 19.914], [5.334, 4.347, 17.487], [3.946, 9.424, 23.731], [5.198, 4.243, 15.567], [0.447, 2.7, 25.135], [3.926, 1.613, 21.377], [9.198, 6.649, 25.482], [0.453, 1.715, 21.392], [9.197, 5.28, 24.014], [2.197, 5.286, 24.019], [4.109, 6.71, 21.326], [3.718, 2.719, 19.676], [5.7, 3.846, 25.553], [9.021, 7.397, 15.697], [2.08, 0.294, 21.894], [5.695, 6.652, 25.481], [0.449, 1.451, 23.548], [7.447, 2.698, 25.131], [2.263, 5.516, 21.861], [0.186, 8.389, 20.469], [9.196, 9.09, 25.54], [7.514, 0.944, 16.07], [4.889, 8.224, 17.632], [9.199, 0.036, 24.024], [5.701, 7.952, 21.764], [7.446, 6.693, 23.527], [2.212, 4.108, 20.091], [7.173, 5.011, 19.93], [0.943, 6.988, 17.69], [3.577, 6.688, 17.124], [0.591, 0.232, 19.877], [9.244, 0.241, 21.857], [7.808, 6.35, 16.593], [4.788, 7.078, 11.492], [4.659, 8.857, 14.719], [9.334, 4.18, 19.514], [4.357, 3.059, 11.829], [0.636, 8.768, 14.854], [5.837, 2.572, 14.956], [3.905, 7.185, 14.178], [7.566, 1.003, 17.925], [0.954, 10.158, 13.611], [0.95, 1.106, 14.467], [10.036, 10.105, 12.705], [5.436, 9.109, 12.966], [1.969, 5.943, 16.839], [1.85, 0.426, 11.557], [4.68, 7.82, 19.572], [8.733, 10.026, 18.155], [5.422, 10.549, 14.937], [5.905, 8.022, 15.66], [2.435, 9.065, 18.663], [6.203, 2.052, 18.452], [2.027, 9.53, 20.239], [0.876, 6.15, 15.193], [2.42, 8.013, 21.291]]}, "run_times": ["melt and quench of 2 cells with the learned potential PET-MAD, 64 runs (173 atoms): 2,677 to 6,083 s each on 4 vCPUs (AMD EPYC, Intel Xeon).", "r²SCAN relaxation in VASP, 128 runs (173 atoms): 1,698 to 10,120 s each on 16 vCPUs (AMD EPYC, Intel Xeon).", "HSE06 single point in VASP, 4 runs (173 atoms): 1,449 to 2,208 s each on 16 vCPUs (AMD EPYC, Intel Xeon)."]}